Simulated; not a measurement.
{"formula": "Sr2CrUO6", "space_group": "P2_1/c", "property": "altermagnetism and spin splitting", "method": {"name": "r²SCAN+U (U = 1 eV on Cr and 1 eV on uranium)", "program": "dft", "known_error": "Its classing of a given order agreed with a second analysis for all 137 antiferromagnets in our tests, and r²SCAN overstated the largest splitting by 40% in the one metal that we set against photoemission (Yang et al., arXiv:2405.12575)."}, "notes": ["These values belong to the calculated collinear order, which may well not be the real one, and another order would have others.", "The remaining notes are on the crystal's structure and ground state.", "The moments on uranium are the spins alone, without the orbital moment, which opposes the spin and is usually as large or larger. The real moments on uranium, and their order, may be quite different, or they may vanish.", "In our tests on oxides, the gap in r²SCAN with a U missed measured ones by 0.5 eV on average, and was about as often too wide as too narrow.", "With spin–orbit coupling a gap in r²SCAN+U is usually too narrow, so it needn't be nearer the real one than the gap without.", "r²SCAN+U can choose the wrong magnetic order, or give one to a crystal that really has none."], "caution": "The crystal's structure or ground state is in some doubt; see the notes after the results.", "structure": {"cell": {"a": 5.769, "b": 5.766, "c": 9.954, "beta": 125.16}, "sites": [["Sr", "4e", 0.2427, 0.0251, 0.7485], ["Cr", "2a", 0, 0, 0], ["U", "2d", 0.5, 0, 0.5], ["O", "4e", 0.1767, 0.228, 0.4655], ["O", "4e", 0.235, 0.7125, 0.4645], ["O", "4e", 0.3079, 0.012, 0.2414]], "relaxed_in": "r²SCAN+U (U = 1 eV on Cr and 1 eV on uranium)", "starting_structure": "a calculated one from the Alexandria database"}, "values": {"is_altermagnet": true, "largest_spin_moment_within_a_sphere_μB": 2.44, "wave_type": "d", "mean_splitting_in_the_top_1_eV_of_filled_states_eV": 0.004, "mean_splitting_in_the_bottom_1_eV_of_empty_states_eV": 0.01, "largest_splitting_in_those_filled_states_eV": 0.025, "is_clearly_below_other_sorts_of_order": false, "best_other_order_less_best_altermagnet_meV_per_magnetic_atom": null}, "ground_state": {"method": "r²SCAN+U", "program": "dft", "energy_above_hull_meV_per_atom": 0, "magnetic_order": "antiferromagnetic", "kind_of_order_is_decided_in_this_method": false}, "notes_on_the_results": {"notes": ["In the calculated order, spins are opposed in 2/3 of the Cr–U pairs at 4.08 Å and in 2/3 of the Cr–Cr pairs at 5.76 Å. The real crystal's pattern can be another.", "It is an altermagnet, of d-wave type. No translation or inversion takes one spin's atoms to the other's, but a twofold screw rotation does. So the two spins' bands are split, with a sign that changes across two surfaces through Γ. Of the orders that were searched, the best that isn't an altermagnet came out no higher than it. That compares the best order of each sort on the structure and k-points of the search's rougher runs, and so leaves out what each gains by relaxing. An order that alternates from cell to cell is no altermagnet. For each of the 7 distinct ways to double the cell, the one that is most like this order was also run, with no atom moved from this order's own relaxed structure. The lowest of those, which alternates across the (1 1 −1) planes, lies within 0.5 meV per Cr or U atom of it, which is too close to rank.", "The splittings leave out spin–orbit coupling, and are between each band and the same band of the other spin at its k-point. A mean splitting is over a mesh of 251 k-points that is skewed to keep off the planes where symmetry allows no splitting. The largest splitting found in the top 1 eV of the filled states is 0.025 eV, between −0.60 and −0.57 eV from the valence top, at a point near k = (0.13, 0.33, −0.05). Bands are paired in order of energy, which understates a splitting where they cross. Here k is in the reciprocal axes of the conventional cell.", "The remaining notes are on the crystal's structure and ground state.", "Learned potentials relaxed some other structures of this formula and put them higher, and DFT didn't calculate them, so one may still be lower.", "The magnetic order is undecided, since the lowest states are too close to rank with confidence.", "The gap depends on the order: in r²SCAN+U and on the same k-points, another state, with a net moment of 1.0 μB per formula unit, has a gap that is 0.10 eV narrower."]}, "run_times": {"this_property": ["r²SCAN+U single point with band energies (20 atoms, 150 k-points, bands at 125 k-points, spin-polarised): 2.2 min on 16 vCPUs (Intel Xeon).", "r²SCAN+U single point, 8 runs (spin-polarised): from 38 s (20 atoms, 64 k-points) to 2.1 min (40 atoms, 32 k-points) on 16 vCPUs, summing to 11 min.", "Together these used 3.5 vCPU-hours."]}}